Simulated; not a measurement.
{"formula": "Cs2MgGe3Se8", "space_group": "P2_12_12_1", "property": "relaxed structure and ground state", "method": {"name": "RPBE", "program": "dft", "in_general": "The crystal is relaxed with density functional theory in a plane-wave PAW code, using RPBE, a GGA functional, with spin. DFT starts from a learned potential's guess (PET-MAD or PET-OMat) where that lies near the starting structure, and from the starting structure too where the guess goes far. A few collinear magnetic orders are tried wherever a moment survives, and the relaxation keeps the starting symmetry unless such an order lowers it. All this is at 0 K, for perfectly ordered crystals, without zero-point energy, spin–orbit coupling, a Hubbard U or long-range dispersion forces."}, "values": {"volume_Å3_per_atom": 39.67, "density_g_per_cm3": 3.41, "formation_energy_eV_per_atom": -0.724, "band_gap_eV": 1.65, "least_direct_gap_eV": 1.65, "magnetic_order": "none"}, "structure": {"cell": {"a": 7.999, "b": 15.044, "c": 18.463}, "sites": [["Cs", "4a", 0.2107, 0.2191, 0.3416], ["Cs", "4a", 0.2433, 0.1277, 0.9358], ["Mg", "4a", 0.0144, -0.0085, 0.6423], ["Ge", "4a", 0.0219, 0.5322, 0.3534], ["Ge", "4a", 0.2268, 0.5394, 0.6863], ["Ge", "4a", 0.2409, 0.5431, 0.0249], ["Se", "4a", 0.0097, 0.4255, 0.4549], ["Se", "4a", -0.0054, 0.9377, 0.2558], ["Se", "4a", 0.0022, 0.101, 0.753], ["Se", "4a", 0.0128, 0.0916, 0.5243], ["Se", "4a", 0.2039, 0.3869, 0.6417], ["Se", "4a", 0.2259, 0.1187, 0.144], ["Se", "4a", 0.2404, 0.3894, 0.0679], ["Se", "4a", 0.2366, 0.3782, 0.8549]], "relaxed_in": "RPBE", "starting_structure": "a measured one from the Crystallography Open Database", "before_relaxation": {"space_group": "P2_12_12_1", "cell": {"a": 7.663, "b": 12.724, "c": 17.772}, "sites": [["Cs", "4a", 0.2306, 0.1874, 0.3483], ["Cs", "4a", 0.2442, 0.1261, 0.9462], ["Mg", "4a", 0.0193, 0.001, 0.6524], ["Ge", "4a", 0.0168, 0.5255, 0.3467], ["Ge", "4a", 0.235, 0.5501, 0.6776], ["Ge", "4a", 0.2399, 0.56, 0.017], ["Se", "4a", 0, 0.4027, 0.4497], ["Se", "4a", 0.0038, 0.9127, 0.2622], ["Se", "4a", 0.0089, 0.1212, 0.7677], ["Se", "4a", 0.0154, 0.1207, 0.5353], ["Se", "4a", 0.221, 0.3694, 0.6402], ["Se", "4a", 0.2285, 0.1313, 0.1501], ["Se", "4a", 0.2341, 0.3796, 0.053], ["Se", "4a", 0.2365, 0.3719, 0.8435]]}}, "measured": ["The calculation began from the structure of COD 4001805 (Morris et al., Chemistry of Materials, 2013, doi:10.1021/cm401817r)."], "notes_on_the_results": {"notes": ["Relaxed Cs₂MgGe₃Se₈: space group P2_12_12_1, 56 atoms in the primitive cell, 39.67 Å³ per atom, 3.41 g/cm³", "Neighbours: Cs1 has 8 Se at 3.95 to 4.48 Å [2 more Se at 4.84 to 4.96 Å]. Cs2 has 8 Se at 3.85 to 4.17 Å [1 more Se at 4.63 Å]. Mg has 4 Se (2 at 2.63, 1 at 2.65 and 1 at 2.66 Å) [MgSe₄ tetrahedron, angles 101 to 114°]. Ge1, Ge2 and Ge3 have 4 Se at 2.34 to 2.47 Å [GeSe₄ tetrahedron, angles 97 to 118°]. Se1, Se2, Se5 and Se7 have 2 Ge at 2.42 to 2.47 Å (83 to 104° apart) and 2 Cs at 3.99 to 4.37 Å. Se3 and Se6 have 1 Ge at 2.34 to 2.37 Å, 1 Mg at 2.63 to 2.66 Å and 2 Cs at 3.85 to 3.98 Å. Se4 has 1 Ge at 2.34 Å, 1 Mg at 2.65 Å and 3 Cs (1 at 4.17, 1 at 4.19 and 1 at 4.48 Å). Se8 has 1 Ge at 2.36 Å, 1 Mg at 2.63 Å and 1 Cs at 4.05 Å. The shortest Ge–Ge distance is 3.24 Å and Mg–Ge 3.78 Å.", "DFT ends in this structure from a learned potential's guess, which lay near the starting structure.", "Formation energy: −0.724 eV per atom, from bcc Cs (space group Im-3m), hcp Mg (space group P6_3/mmc), Ge (space group Fd-3m) and trigonal Se (space group P3_121).", "Magnetism: no moments survive from a start with parallel spins.", "Band gap (RPBE): 1.65 eV, direct, at a point near k = (0, 0.11, 0). Here k is in the reciprocal axes of the conventional cell."]}, "run_times": {"this_calculation": ["The learned potential PET-MAD, first guess at the structure, which DFT may not use (56 atoms): 18 s on 4 vCPUs (AMD EPYC).", "RPBE single point (56 atoms, 6 k-points, spin-polarised): 95 s on 16 vCPUs (AMD EPYC).", "RPBE relaxation, 3 runs (56 atoms): from 81 s (6 k-points, 9 steps) to 2.2 min (24 k-points, 2 steps) on 16 vCPUs, summing to 5.1 min.", "RPBE single point with band energies, 3 runs (56 atoms, 6 k-points): from 35 s (bands at 5 k-points) to 2.4 min (bands at 30 k-points) on 16 vCPUs, summing to 4.0 min.", "Together these used 2.9 vCPU-hours."]}}